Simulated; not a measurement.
{"formula": "IrTe6Cl3", "space_group": "R-3c", "property": "refractive index and optical absorption", "method": {"name": "r²SCAN+rVV10 by independent particles, moved to HSE06's gap, without excitons, local fields, phonons or spin–orbit coupling", "program": "dft", "known_error": "In our tests on 54 crystals with direct gaps over 1.2 eV, it missed the refractive index measured below the gap by 3% on average, while Abbe numbers were about a quarter too high, and absorption near the edge was often only half the measured."}, "notes": ["The onsets share the error of HSE06's gap. We have no test on such crystals, and in our tests on nine compounds of Pd, Pt or Ir without moments, none an oxide, fluoride or chloride, HSE06 missed the measured gap by 0.3 eV on average, either way.", "The remaining notes are on the crystal's structure and ground state.", "In our tests on compounds of Rh, Ir, Pd, Pt or Au with oxygen or a halogen, the gap in r²SCAN+rVV10 was typically 30 to 50% narrower than HSE06's, which may itself be too wide.", "With spin–orbit coupling a gap in r²SCAN+rVV10 is usually too narrow, so it needn't be nearer the real one than the gap without."], "caution": "Some of these results are doubtful; see the notes after them.", "structure": {"cell": {"a": 14.407, "c": 9.726}, "sites": [["Ir", "6a", 0, 0, 0.25], ["Te", "36f", 0.0785, 0.1762, 0.0949], ["Cl", "18e", 0.7312, 0, 0.25]], "relaxed_in": "r²SCAN+rVV10", "starting_structure": "a calculated one from the Materials Project"}, "values": {"refractive_index_at_long_wavelengths": 3.18, "electronic_permittivity": 10.1, "refractive_index_at_589_nm": 3.92, "refractive_index_at_589_nm_by_polarisation": {"across c": 3.76, "along c": 4.22}, "birefringence_at_long_wavelengths": 0.268, "birefringence_at_589_nm": 0.459, "abbe_number": null, "onset_of_direct_absorption_at_1_per_μm_eV": 2.0, "onset_above_band_gap_eV": 0.33, "onset_of_direct_absorption_at_10_per_μm_eV": 2.37, "direct_absorption_at_589_nm_per_μm": 3.4, "efficiency_of_an_ideal_solar_cell_0.5_μm_thick_by_direct_absorption_percent": 17.9}, "ground_state": {"method": "r²SCAN+rVV10", "program": "dft", "energy_above_hull_meV_per_atom": 0, "magnetic_order": "none"}, "notes_on_the_results": {"notes": ["Every transition is moved up by 0.43 eV, which makes the least direct gap 2.00 eV, as in HSE06. The band gap in HSE06 is 1.68 eV, and without phonons nothing is absorbed between the two.", "The transition across r²SCAN+rVV10's least direct gap, at Γ, is weak: its Kane energy 2|p|²/m is 0.25 eV, as a mean over polarisations (0.28 across c and 0.19 along c). Several states lie at each end, and the Kane energy is summed over those at one end. The first transition at that point whose mean Kane energy is 1 eV or more lies 0.90 eV higher.", "The polarisations' onsets lie close together: their spread, from where one reaches 1 per μm to where all do, is 0.01 eV.", "Up to 9 eV, the mean ε₂, smoothed by 0.1 eV, has peaks of 12 at 2.8 eV, 23 at 4.0 eV and 4.2 at 7.3 eV.", "Light of 589 nm lies above the direct gap, so the index there is the real part of a complex one, which we haven't tested and which can change fast with the wavelength. The mean index rises by 0.5955 from 656 to 486 nm, for an Abbe number of 4.9, which doesn't count, since the crystal absorbs at or near those wavelengths.", "Sunlight (AM1.5G) offers 23.2 mA/cm² above the band gap of 1.68 eV, of which a film 500 nm thick on a mirror, with no reflection at its front, absorbs 14.2 by direct transitions. With only the radiative loss of a perfect absorber with that gap, a film's efficiency would be 17.9%. With so indirect a gap a real film also absorbs with a phonon's help, as silicon does, and could be far more efficient.", "Local fields would lower the index and the absorption most for light polarised perpendicular to its chains. If p, d or f levels of Ir and Te form a band edge, spin–orbit coupling mixes them, which can brighten a weak or forbidden transition, though not one that parity forbids.", "Spin–orbit coupling, which is left out, narrows the least direct gap by 0.50 eV, and may move the onsets by as much. The absorption at 589 nm could then be much stronger. A solar cell's efficiency could be far from this one.", "The remaining notes are on the crystal's structure and ground state.", "The ground state's band edges weren't searched for again with spin–orbit coupling, so its gap with that may be too wide."]}, "run_times": {"this_property": ["HSE06 single point with band energies (20 atoms, 3×3×3 k-mesh, bands at 3 k-points): 61 s on 16 vCPUs (AMD EPYC).", "r²SCAN+rVV10 single point with independent-particle optics (20 atoms, 28 k-points, 247 bands, k·p interpolation between the k-points): 2.5 min on 4 vCPUs (AMD EPYC).", "r²SCAN+rVV10 single point with independent-particle optics (20 atoms, 28 k-points, 1 k-point for the optics, 48 empty bands): 61 s on 4 vCPUs (AMD EPYC).", "Together these used 30 vCPU-minutes."]}}